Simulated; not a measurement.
{"formula": "Y6AsTe2Se3", "space_group": "C2/m", "property": "relaxed structure and formation energy", "method": {"name": "r²SCAN+rVV10", "program": "dft"}, "notes": ["A learned potential took the relaxation's first steps, and DFT finished it. No distortion of lower symmetry was looked for, except any that an order of spins or orbitals brings, so the crystal may be unstable against one.", "The values with spin–orbit coupling rest on a further run, with no atom moved. All the others leave it out.", "The hull is built from a list of measured and predicted phases of these elements, in the same method. Most of those were relaxed by a learned potential and then loosely by DFT, which in a few left the potential's cell as it was.", "In our tests the cohesive energies of 22 transition metals missed by 0.4 eV per atom on average, and a compound carries its elements' errors in proportion.", "The states at the Fermi level are averaged over about 0.1 eV.", "A label such as Y1 counts that element's sites, in the structure's order.", "Our list of phases has no other structure of this formula, so none was compared."], "structure": {"cell": {"a": 7.243, "b": 12.566, "c": 7.166, "beta": 109.62}, "sites": [["Y", "4i", 0.2129, 0, 0.7261], ["Y", "8j", 0.2388, 0.1528, 0.2622], ["As", "2a", 0, 0, 0], ["Te", "4g", 0, 0.3363, 0], ["Se", "2d", 0, 0.5, 0.5], ["Se", "4h", 0, 0.1792, 0.5]], "relaxed_in": "r²SCAN+rVV10", "before_relaxation": {"source": "a calculated one from the Alexandria database", "space_group": "C2/m", "cell": {"a": 7.286, "b": 12.644, "c": 7.211, "beta": 109.6}, "sites": [["Y", "4i", 0.2134, 0, 0.7264], ["Y", "8j", 0.2391, 0.153, 0.2626], ["As", "2a", 0, 0, 0], ["Te", "4g", 0, 0.3363, 0], ["Se", "2d", 0, 0.5, 0.5], ["Se", "4h", 0, 0.1786, 0.5]]}}, "values": {"formation_energy_eV_per_atom": -1.865, "energy_above_hull_meV_per_atom": 37, "cohesive_energy_eV_per_atom": 5.38, "band_gap_eV": 0.0, "states_at_fermi_level_per_eV_per_atom": 0.38, "unenhanced_sommerfeld_coefficient_mJ_per_K2_per_mol_of_atoms": 0.9, "density_g_per_cm3": 5.95, "volume_Å3_per_atom": 25.6, "magnetic_order": "none", "formation_energy_with_spin_orbit_eV_per_atom": -1.862, "band_gap_with_spin_orbit_eV": 0.0, "states_at_fermi_level_with_spin_orbit_per_eV_per_atom": 0.38, "dimensions_of_bonding": 3, "is_polar": false, "nearest_neighbours_Å": {"Y–As": 2.83, "Y–Se": 2.83, "Y–Te": 3.08}, "neighbours": {"Y1": "1 As at 2.87 Å, 3 Se (2 at 2.90 and 1 at 3.03 Å), 2 Te at 3.11 Å and 1 Y at 3.65 Å [YAsSe₃Te₂ octahedron, angles 83 to 102°]", "Y2": "3 Se (2 at 2.83 and 1 at 2.96 Å), 1 As at 2.83 Å and 2 Te at 3.08 and 3.11 Å [YSe₃AsTe₂ octahedron, angles 85 to 98°]", "As": "6 Y (4 at 2.83 and 2 at 2.87 Å)", "Te": "6 Y (2 at 3.08 and 4 at 3.11 Å)", "Se1": "6 Y (4 at 2.83 and 2 at 3.03 Å)", "Se2": "6 Y (2 at 2.83, 2 at 2.90 and 2 at 2.96 Å)"}, "lowest_mixture_of_other_formulas": [{"formula": "Y2TeSe", "space_group": "P6_3/mmc", "share_of_atoms": 0.667, "formation_energy_eV_per_atom": -1.85, "structure_is_by_analogy": true}, {"formula": "Y2AsSe", "space_group": "I4_1/amd", "share_of_atoms": 0.333, "formation_energy_eV_per_atom": -2.007, "structure_is_by_analogy": true}], "energy_above_that_mixture_meV_per_atom": 37}, "notes_on_the_results": {"notes": ["Through its 1 As, 2 Te and 3 Se, each Y shares edges with 12 Y, and corners with 6 Y (Y–As/Se/Te–Y 167 to 180°).", "The formation energy is relative to hcp Y (ferromagnetic in r²SCAN+rVV10, unlike the real metal; the moments lower that metal by about 40 meV per Y atom), grey As, trigonal Te and trigonal Se.", "No lower state came from starting with parallel or opposed spins."], "on_the_method": {"known_error": "On compounds with a large volume per atom in our tests, it missed measured formation enthalpies by 0.06 eV per atom and volumes by 1.7% on average. Its competing phases and elements may have used any of our builds. Put on one zero, their energies agreed within 0.13 meV per atom in nine of ten, but about one magnetic run in fifty ended in another state."}}, "run_times": {"relaxation_and_ground_state": ["The learned potential PET-MAD, first guess at the structure, which DFT may not use (12 atoms): 16 s on 4 vCPUs (AMD EPYC).", "r²SCAN+rVV10 single point (12 atoms, 36 k-points, spin-polarised): 25 s on 4 vCPUs (AMD EPYC).", "r²SCAN+rVV10 single point, 13 runs: from 6 s (12 atoms, 5×5×5 k-mesh, light settings) to 60 s (24 atoms, 90 k-points, spin-polarised, light settings) on 16 vCPUs (AMD EPYC), summing to 4.2 min.", "r²SCAN+rVV10 relaxation (12 atoms, 150 k-points, 5 steps): 15 s on 16 vCPUs (AMD EPYC).", "r²SCAN+rVV10 single point with band energies (12 atoms, 180 k-points, bands at 241 k-points): 23 s on 16 vCPUs (AMD EPYC).", "r²SCAN+rVV10 single point with density of states (12 atoms, 4×4×4 k-mesh, 8×8×8 k-mesh for the density of states): 13 s on 16 vCPUs (AMD EPYC).", "r²SCAN+rVV10+SOC single point with density of states (12 atoms, 4×4×4 k-mesh, 8×8×8 k-mesh for the density of states): 50 s on 16 vCPUs (AMD EPYC).", "Together these used 98 vCPU-minutes."]}}